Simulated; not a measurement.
{"molecule": "MoO2(Me-amd)2", "what": "The cross section and rate for the ionisation of bis(N,N'-dimethylacetamidinato)dioxomolybdenum by electrons, with its polarisability, in the gas", "formula": "C8H18MoN4O2", "ligands": {"Me-amd": "N,N'-dimethylacetamidinato"}, "about": "Each species is calculated as one molecule in vacuum, in its lowest form found. Molecules are chosen to fill series, and some have never been made.", "series": ["The ions of MoO2X2, in the gas", "The ions of MoOₙ(Me-amd)2, in the gas", "The ions of MoO2(Me-amd)ₙ, in the gas"], "method": {"structure": "The lowest form found of the neutral, a singlet, from starts that the learned potential OrbMol-v2 proposed. It was relaxed in ωB97X-D3(BJ), in PySCF.", "cross_section": "The binary-encounter-Bethe (BEB) model of Kim and Rudd (Phys. Rev. A 50, 3954), a formula with no fitted constant, on the binding and kinetic energies of Hartree–Fock orbitals from PySCF 2.15.1. Those are in def2-TZVP. The level with the largest share (57%) of the orbital that ωB97X-D3(BJ)'s ion lacks is moved to ωB97M-V's vertical ionisation energy, as is any that lies above that, and the others keep Hartree–Fock's energies, which are often too deep. The rates depend strongly on those levels, so they're rougher than the peak. It's the total over all the ions that a collision gives, but leaves out excitation followed by autoionisation. Orbitals of like energies are listed together. Atoms beyond Ne have that basis uncontracted, and SBKJC core potentials, after Huo and Kim (Chem. Phys. Lett. 319, 576). Ionisation from those cores is left out.", "on_G₀W₀'s_levels": "The same sum, on ωB97X-D3(BJ)'s orbitals in that basis, with their binding energies from PySCF's G₀W₀ (density-fitted, by analytic continuation), and with no level moved. Each estimates a band of the photoelectron spectrum, without spin–orbit coupling, though beyond about 20 eV a real band often breaks up into satellites. Levels that DFT puts deeper than 40 eV only keep DFT's energies, and are marked so. A level's make-up is Löwdin's, in the free atoms' orbitals.", "dipole_and_polarisability": "ωB97M-V without its VV10 term, in PySCF, with all electrons in x2c-TZVPPall and diffuse functions. The polarisability is the electronic part alone, from the dipole in small static fields."}, "checks_against_measurements": ["On 1 measured peak cross section of a transition metal's compound, BEB on Hartree–Fock's levels is off by 0.30 Å² (2.0%), but that is too few to judge. BEB on G₀W₀'s levels is off by 9.7%.", "The rates, and the cross sections away from the peak, aren't checked.", "On 23 measured first photoelectron bands of transition metals' compounds (mostly closed shells), G₀W₀ is off by a mean of 0.25 eV (2.6%) and at most 0.7 eV, which passes the limit of 5% that was set beforehand. Their deeper levels aren't checked.", "On 16 measured polarisabilities (of hydrides, halides, three metallocenes and OsO4), ωB97M-V is off by a mean of 0.31 Å³ (3.6%), which passes the limit of 6% that was set beforehand, as do its trends. It had no case like this one, so this counts as unchecked."], "vertical_ionisation_energy_eV": {"ωB97M-V": 7.77, "PBE0-D3(BJ)": 7.51, "r²SCAN-D4": 7.27, "B2GP-PLYP-D3(BJ)": 7.77}, "Hartree–Fock_orbitals_[binding_eV,kinetic_eV,electrons]": [[8.9, 45.7, 2, "moved to the ionisation energy"], [9.1, 45.1, 2], [11.1, 51.9, 2], [11.6, 53.9, 4], [12.1, 52.1, 2], [12.5, 44.7, 4], [12.8, 49.9, 2], [13.3, 45.3, 2], [13.8, 43.4, 2], [14.2, 41.5, 2], [14.8, 37.9, 2], [15.2, 41.8, 4], [15.3, 33.6, 2], [15.4, 48.5, 2], [15.6, 37.4, 4], [15.8, 30.5, 6], [16.0, 27.9, 4], [17.4, 27.3, 4], [18.3, 34.9, 8], [19.7, 41.8, 4], [24.1, 41.9, 4], [26.4, 37.8, 4], [27.6, 38.7, 4], [31.6, 50.9, 4], [32.6, 82.0, 4], [34.9, 49.8, 4], [54.0, 50.4, 6], [85.4, 33.3, 2], [306.8, 436.0, 16], [423.0, 601.8, 8], [558.9, 794.6, 4]], "BEB_cross_section_Å²": {"8 eV": 0.0424, "10 eV": 0.545, "12 eV": 1.3, "15 eV": 3.56, "20 eV": 10.0, "30 eV": 20.7, "50 eV": 30.6, "70 eV": 33.3, "100 eV": 33.2, "200 eV": 27.2, "500 eV": 16.4, "1000 eV": 10.0}, "its_peak": {"eV": 82, "Å²": 33.6}, "BEB_rate_coefficient_for_Maxwellian_electrons_m³_per_s": {"kT = 2 eV": {"value": 8.3e-16, "with_the_methods'_highest_and_lowest_ionisation_energies": [8.3e-16, 1e-15]}, "kT = 3 eV": {"value": 5.9e-15, "with_the_methods'_highest_and_lowest_ionisation_energies": [5.9e-15, 6.5e-15]}, "kT = 5 eV": {"value": 3.8e-14, "with_the_methods'_highest_and_lowest_ionisation_energies": [3.8e-14, 4e-14]}, "kT = 10 eV": {"value": 2.1e-13, "with_the_methods'_highest_and_lowest_ionisation_energies": [2.1e-13, 2.1e-13]}}, "on_G₀W₀'s_levels": {"G₀W₀_levels_[binding_eV,kinetic_eV,electrons,make-up]": [[8.1, 47.6, 4, "80% N 2p"], [9.5, 56.9, 2, "42% N 2p, 35% O 2p"], [9.9, 61.3, 2, "75% O 2p"], [10.0, 55.2, 2, "41% N 2p, 31% O 2p"], [10.6, 51.5, 2, "44% N 2p, 24% O 2p"], [11.1, 52.9, 2, "46% O 2p, 20% N 2p"], [11.2, 45.5, 2, "34% N 2p, 25% C 2p"], [11.3, 44.4, 2, "31% C 2p, 28% N 2p"], [11.8, 47.9, 2, "40% O 2p, 21% Mo 4d"], [12.4, 45.9, 2, "36% O 2p, 25% Mo 4d"], [12.7, 40.8, 2, "32% C 2p, 21% H 1s"], [13.0, 49.5, 2, "48% O 2p, 27% Mo 4d"], [13.2, 46.2, 2, "32% C 2p, 27% O 2p"], [13.6, 46.7, 2, "33% C 2p, 22% N 2p"], [13.9, 39.1, 4, "44% C 2p, 22% H 1s"], [14.2, 34.7, 2, "52% C 2p, 29% H 1s"], [14.6, 29.5, 10, "56% C 2p, 30% H 1s"], [14.8, 28.1, 2, "52% C 2p, 28% H 1s"], [15.7, 27.8, 4, "54% C 2p, 22% N 2p"], [16.4, 35.4, 6, "47% C 2p, 26% N 2p"], [16.5, 32.8, 2, "46% C 2p, 27% N 2p"], [17.5, 42.5, 4, "36% C 2p"], [21.2, 43.5, 4, "31% C 2s, 29% H 1s"], [23.1, 38.8, 4, "39% C 2s, 25% H 1s"], [23.9, 40.0, 4, "50% C 2s, 25% H 1s"], [26.5, 67.8, 4, "40% O 2s, 22% N 2s"], [26.6, 52.0, 2, "43% N 2s, 23% C 2p"], [26.6, 82.1, 2, "79% O 2s"], [29.2, 50.4, 4, "41% N 2s, 32% C 2s"], [47.3, 50.1, 6, "95% Mo 4p", "DFT's"], [74.4, 33.3, 2, "95% Mo 4s", "DFT's"], [280.6, 435.5, 16, "99% C 1s", "DFT's"], [391.8, 601.3, 8, "100% N 1s", "DFT's"], [522.4, 793.8, 4, "100% O 1s", "DFT's"]], "BEB_cross_section_Å²": {"10 eV": 0.727, "12 eV": 2.28, "15 eV": 5.98, "20 eV": 14.5, "30 eV": 26.8, "50 eV": 37.4, "70 eV": 39.9, "100 eV": 39.2, "200 eV": 31.6, "500 eV": 18.8, "1000 eV": 11.5}, "its_peak": {"eV": 77, "Å²": 40.0}, "BEB_rate_coefficient_for_Maxwellian_electrons_m³_per_s": {"kT = 2 eV": 1.3e-15, "kT = 3 eV": 9e-15, "kT = 5 eV": 5.4e-14, "kT = 10 eV": 2.7e-13}, "agreement": "Its first level, at 8.01 eV, is 3% above ωB97M-V's vertical ionisation energy. Its peak is 19% above that on Hartree–Fock's levels, and its rate at kT = 3 eV is 53% above theirs."}, "in_ωB97M-V": {"dipole_moment_D": 6.24, "mean_polarisability_Å³": 26.1}, "atoms_in_ωB97X-D3(BJ)_Å": "Mo 0.000 0.000 0.000; O 0.113 -1.234 -1.139; O 1.565 0.425 0.446; C 0.229 -1.073 3.055; N -0.485 -0.850 1.819; C -1.822 -0.988 1.671; C -2.677 -1.576 2.757; N -2.190 -0.545 0.507; C -3.502 -0.588 -0.075; H 0.141 -2.120 3.398; H -0.122 -0.413 3.869; H 1.293 -0.861 2.886; H -3.739 -1.597 2.484; H -2.346 -2.603 2.975; H -2.561 -0.990 3.681; H -4.279 -0.953 0.617; H -3.503 -1.239 -0.965; H -3.794 0.423 -0.407; C -0.930 1.447 -2.754; N -0.688 1.422 -1.330; C -1.082 2.387 -0.468; C -1.676 3.679 -0.951; N -0.867 2.007 0.755; C -1.072 2.761 1.959; H -0.432 2.304 -3.242; H -0.524 0.526 -3.192; H -2.007 1.490 -2.997; H -1.965 4.338 -0.124; H -0.949 4.207 -1.587; H -2.564 3.473 -1.568; H -1.562 3.735 1.791; H -1.700 2.183 2.658; H -0.107 2.947 2.462", "run_times": ["ωB97X-D3(BJ) relaxations of a neutral species, with its vibrations, and its single points in four functionals and with spin–orbit coupling, and its ions at that structure, its Hartree–Fock orbitals and its dipole in small fields, in PySCF (33 atoms): 4,261 s on 16 vCPUs (Intel Xeon).", "ωB97X-D3(BJ) single points of a neutral and its cation, with the neutral's Hartree–Fock orbitals and G0W0 levels, in PySCF (33 atoms): 1,078 s on 32 vCPUs (AMD EPYC)."]}